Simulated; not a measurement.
{"formula": "Lu5Re2O12", "space_group": "C2/m", "property": "refractive index and optical absorption", "method": {"name": "r²SCAN by independent particles, moved to HSE06's gap, without excitons, local fields, phonons or spin–orbit coupling", "program": "dft", "known_error": "In our test on PbTe, whose gap spin–orbit coupling nearly closes, this method falsely made it a solar cell of 28% efficiency."}, "notes": ["Spin–orbit coupling, which is left out, may change the gap and this spectrum.", "r²SCAN puts lutetium's filled 4f level too high, so it may form the valence top here or mix into it, where a real crystal's doesn't.", "The onsets share the error of HSE06's gap. We have no test on such magnets, and in our tests on 44 magnetic insulators of 3d metals HSE06 missed the measured gap by 0.7 eV on average.", "The remaining notes are on the crystal's structure and ground state.", "The ground state's band edges weren't searched for again with spin–orbit coupling, so its gap with that may be too wide. The ground state's two gaps alone don't show whether spin–orbit coupling has inverted the bands.", "r²SCAN can choose the wrong magnetic order, or give one to a crystal that really has none."], "caution": "Some of these results are doubtful; see the notes after them.", "structure": {"cell": {"a": 12.159, "b": 5.562, "c": 7.366, "beta": 107.9}, "sites": [["Lu", "2a", 0, 0, 0], ["Lu", "4i", 0.3022, 0, 0.1402], ["Lu", "4i", 0.3143, 0, 0.6777], ["Re", "4h", 0, 0.2136, 0.5], ["O", "4i", 0.0028, 0, 0.2919], ["O", "4i", 0.4994, 0, 0.3193], ["O", "8j", 0.1531, 0.2524, 0.0719], ["O", "8j", 0.1669, 0.2543, 0.5873]], "relaxed_in": "r²SCAN", "starting_structure": "a calculated one from the Materials Project"}, "values": {"refractive_index_at_long_wavelengths": 2.81, "electronic_permittivity": 8.45, "refractive_index_at_589_nm": 2.84, "refractive_index_at_589_nm_by_polarisation": {"at 7° from c": 2.17, "nearly perpendicular to the bc plane": 2.37, "along b": 3.98}, "birefringence_at_long_wavelengths": 1.635, "birefringence_at_589_nm": 1.81, "abbe_number": null, "onset_of_direct_absorption_at_1_per_μm_eV": 0.62, "onset_above_band_gap_eV": 0.03, "onset_of_direct_absorption_at_10_per_μm_eV": 0.74, "direct_absorption_at_589_nm_per_μm": 5.0, "efficiency_of_an_ideal_solar_cell_0.5_μm_thick_by_direct_absorption_percent": 16.0}, "ground_state": {"method": "r²SCAN", "program": "dft", "energy_above_hull_meV_per_atom": 0, "magnetic_order": "antiferromagnetic"}, "notes_on_the_results": {"notes": ["Spin–orbit coupling takes much of r²SCAN's gap, so this spectrum, which lacks it, may be far from the real one.", "Every transition is moved up by 0.47 eV, which makes the least direct gap 0.62 eV, as in HSE06. The band gap in HSE06 is 0.59 eV, and without phonons nothing is absorbed between the two.", "The transition across r²SCAN's least direct gap is weak: its Kane energy 2|p|²/m is 0.17 eV, as a mean over polarisations. No transition at that point up to 3.0 eV higher has a mean Kane energy of 1 eV.", "Some polarisation reaches 1 per μm at 0.62 eV, and at 1.25 eV all of them do, a spread of 0.63 eV. The first polarisation lies along b and the last at 44° from a, 90° apart. In between, the strongest absorption falls back to 1.7 per μm, at 1.25 eV.", "Up to 8 eV, the mean ε₂, smoothed by 0.1 eV, has 5 peaks, of which the lowest in energy and the most prominent are 9.3 at 0.7 eV, 1.7 at 1.4 eV, 5.6 at 2.3 eV and 4.7 at 5.3 eV.", "Light of 589 nm lies above the direct gap, so the index there is the real part of a complex one, which we haven't tested and which can change fast with the wavelength. The mean index doesn't rise from 656 nm to 486, where it is 2.44 and 1.68, so it has no Abbe number.", "The mean indices, the absorption, its onsets and the efficiency are from n and k averaged over the three principal polarisations, whose permittivities are the eigenvalues of the complex tensor. The electronic permittivity is the mean of those eigenvalues in the static limit, and so needn't be the mean index squared. At 589 nm the three polarisations have indices of 2.17, 2.37 and 3.98, and coefficients 4πk/λ of 1.1, 2.4 and 11 per μm. The onsets that are given for single polarisations are for linear ones, which needn't be these. Where the polarisations differ much, a real film or powder can be far from their mean, depending on its grains' size and orientation.", "Sunlight (AM1.5G) offers 62.7 mA/cm² above the band gap of 0.59 eV, of which a film 500 nm thick on a mirror, with no reflection at its front, absorbs 54.4. With only the radiative loss of a perfect absorber with that gap, a film's efficiency would be 16.0%. That is as uncertain as the absorption near the edge.", "The shift exceeds the gap that it corrects, so the strength of the absorption near the edge is uncertain. Where that absorption is strong, the index is uncertain too, even at long wavelengths. In a magnet one shift for all transitions is crude, and those within an ion's own shell, which colour many such crystals, are missing. If p, d or f levels of Re form a band edge, spin–orbit coupling mixes them, which can brighten a weak or forbidden transition, though not one that parity forbids, and can shrink the spread between polarisations.", "HSE06 can hold up moments and open a false gap in a compound of a 4d or 5d metal that is really a metal, as many ruthenates and molybdates are.", "The remaining notes are on the crystal's structure and ground state.", "In r²SCAN, a gap as narrow as this crystal's is often half the real one, or less."]}, "run_times": {"this_property": ["HSE06 single point with band energies, 2 runs (38 atoms, 18 k-points, spin-polarised): 74 s (bands at 6 k-points) and 77 s (bands at 5 k-points) on 32 vCPUs (AMD EPYC).", "PBEsol+U single point, 4 runs (38 atoms, 9 k-points, spin-polarised): 16 to 36 s each on 4 vCPUs, summing to 96 s.", "PBEsol+U search for the lowest filling of the orbitals (38 atoms, 9 k-points, spin-polarised, light settings): 2.9 min on 4 vCPUs (AMD EPYC 9R45).", "HSE06 single point with band energies (38 atoms, 18 k-points, bands at 6 k-points, spin-polarised): 16 min on 32 vCPUs (AMD EPYC).", "r²SCAN single point with independent-particle optics, 2 runs (38 atoms, 105 k-points, spin-polarised): 2.1 min (1 k-point for the optics, 113 empty bands) and 95 min (176 empty bands, k·p interpolation between the k-points) on 16 vCPUs.", "Together these used 36 vCPU-hours."]}}